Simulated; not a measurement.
{"formula": "C2H7BF4N4O", "space_group": "P2_1/c", "property": "orbital make-up of the electronic states", "method": {"name": "r²SCAN+rVV10, with Löwdin's projections of the states", "program": "our DFT code", "known_error": "In our tests on 61 crystals, our DFT code and VASP agreed within 0.05 eV on a centre and 1 point on a share nine times in ten, but another choice of orbitals often changes a share by 10 to 60% of itself, and typically moves a centre by 0.1 eV, or by 0.3 for an early metal's d and 0.7 for a metal's p."}, "notes": ["Our DFT code projects the states on free atoms' orbitals, made orthogonal by Löwdin's method, and our own script averages over energy, so counts and shares are approximate.", "A shell's centre is the mean energy of the middle 80% of its filled states, over all its element's atoms, and its marks are the means around their 10% and 90% points. Its count includes its share of the bonds, so a formally empty shell has one too.", "What a shell has below the lowest energy that is counted, as in the 2s bands of N, O and F, is left out, so its count can be short.", "Energies are from the valence-band top, and states are counted down to −12 eV. A shell may have gaps between its marks, so its centre is a mean and needn't be a level. Weight in a distant band can pull a mark far out, and the centre too.", "The shares of the highest filled and the lowest empty state are means over any states that are degenerate with them. Those within 0.3 eV can differ, since a flatter band nearby can outweigh that state.", "The rest of the states lies in shells that aren't named, such as most elements' outer s, or in no orbital, as between the atoms.", "The remaining notes are on the crystal's structure and ground state.", "In a crystal of molecules, the gap in r²SCAN+rVV10 was typically 35 to 45% narrower than by G₀W₀ in our tests."], "values": {"filled_shells": {"C 2p": {"electrons_per_atom": 1.8, "centre_eV": -5.96, "lower_mark_eV": -9.6, "upper_mark_eV": -3.6}, "H 1s": {"electrons_per_atom": 0.5, "centre_eV": -7.25, "lower_mark_eV": -10.0, "upper_mark_eV": -5.2}, "B 2p": {"electrons_per_atom": 0.8, "centre_eV": -6.05, "lower_mark_eV": -6.5, "upper_mark_eV": -5.0}, "O 2p": {"electrons_per_atom": 4.7, "centre_eV": -2.27, "lower_mark_eV": -6.2, "upper_mark_eV": -0.3}, "N 2p": {"electrons_per_atom": 4.1, "centre_eV": -4.87, "lower_mark_eV": -9.6, "upper_mark_eV": -0.2}, "F 2p": {"electrons_per_atom": 5.6, "centre_eV": -3.86, "lower_mark_eV": -6.7, "upper_mark_eV": -2.3}}, "shares_within_0.3_eV_of_the_valence_band_top_percent": {"N 2p": 84, "O 2p": 14, "F 2p": 1, "the rest": 1}, "shares_within_0.3_eV_of_the_conduction_band_bottom_percent": {"C 2p": 53, "N 2p": 31, "O 2p": 9, "H 1s": 1, "the rest": 6}, "shares_of_the_highest_filled_state_percent": {"N 2p": 82, "O 2p": 16, "F 2p": 1, "the rest": 1}, "shares_of_the_lowest_empty_state_percent": {"C 2p": 53, "N 2p": 31, "O 2p": 9, "H 1s": 1, "the rest": 6}}, "structure": {"cell": {"a": 7.792, "b": 9.296, "c": 9.455, "beta": 106.1}, "sites": [["C", "4e", 0.1279, 0.2128, 0.4887], ["C", "4e", 0.1326, 0.6059, 0.1865], ["H", "4e", 0.0887, 0.1783, 0.2649], ["H", "4e", 0.1259, 0.5627, 0.3963], ["H", "4e", 0.1743, 0.6471, -0.0097], ["H", "4e", 0.322, 0.516, 0.355], ["H", "4e", 0.358, 0.5768, 0.1243], ["H", "4e", 0.3553, 0.2267, 0.4206], ["H", "4e", 0.3715, 0.2148, 0.0979], ["B", "4e", 0.3377, 0.5542, 0.7153], ["O", "4e", 0.0589, 0.2211, 0.5914], ["N", "4e", 0.0366, 0.1588, 0.3512], ["N", "4e", 0.1973, 0.5575, 0.3221], ["N", "4e", 0.2263, 0.6002, 0.0897], ["N", "4e", 0.2949, 0.2461, 0.9983], ["F", "4e", 0.1638, 0.5445, 0.6246], ["F", "4e", 0.3479, 0.647, 0.8319], ["F", "4e", 0.3949, 0.0858, 0.2731], ["F", "4e", 0.4548, 0.5976, 0.6342]], "relaxed_in": "r²SCAN+rVV10", "starting_structure": "a measured one from the Crystallography Open Database"}, "ground_state": {"method": "r²SCAN+rVV10", "program": "our DFT code", "energy_above_hull_meV_per_atom": 19, "magnetic_order": "none"}, "run_times": {"this_property": ["Our DFT code, r²SCAN+rVV10 single point with density of states (76 atoms, 36 k-points, 288-point k-mesh for the density of states): 3.5 min on 16 vCPUs (Intel Xeon)."]}}